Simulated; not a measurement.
{"formula": "BaCu2GeSe4", "space_group": "P3_121", "property": "electric field gradients and quadrupole couplings", "method": {"name": "r²SCAN+rVV10", "program": "dft", "known_error": "In our tests on 74 crystals, 83 quadrupole couplings of various elements lay typically 10% from the measured ones, and within 25% four times in five, though small ones can be far off."}, "notes": ["The gradients are for atoms at rest. Vzz is the tensor's principal value of largest size. A coupling is the size of eQVzz/h, for the isotope's tabulated quadrupole moment Q (Stone, IAEA, INDC(NDS)-0833, 2021). A site's number counts its element's sites in the structure's order.", "The remaining notes are on the crystal's structure and ground state.", "r²SCAN+rVV10 puts Cu's and Ag's filled d levels too high, so such a compound's gap is typically 0.6 to 1.1 eV too narrow, and can close."], "values": {"sites": {"Ba": {"Vzz_1e21_V_per_m2": 6.24, "asymmetry": 0.19, "isotope": "137Ba", "quadrupole_coupling_size_MHz": 35.6, "highest_NQR_line_MHz": 17.9}, "Cu": {"Vzz_1e21_V_per_m2": -1.63, "asymmetry": 0.71, "Vzz_axis": "at 40° to its shortest bond (to Se)", "isotope": "63Cu", "quadrupole_coupling_size_MHz": 8.66, "highest_NQR_line_MHz": 4.68}, "Ge": {"Vzz_1e21_V_per_m2": -1.39, "asymmetry": 0.57, "isotope": "73Ge", "quadrupole_coupling_size_MHz": 6.61, "highest_NQR_line_MHz": 1.07}, "Se1": {"Vzz_1e21_V_per_m2": 30.3, "asymmetry": 0.6}, "Se2": {"Vzz_1e21_V_per_m2": 29.1, "asymmetry": 0.71}}}, "structure": {"cell": {"a": 6.493, "c": 16.159}, "sites": [["Ba", "3a", 0.4508, 0, "1/3"], ["Cu", "6c", 0.0752, 0.4289, 0.4217], ["Ge", "3b", 0.2866, 0, "5/6"], ["Se", "6c", 0.0372, 0.5317, 0.0517], ["Se", "6c", 0.1054, 0.7706, 0.4965]], "relaxed_in": "r²SCAN+rVV10", "starting_structure": "a calculated one from the Materials Project"}, "ground_state": {"method": "r²SCAN+rVV10", "program": "dft", "energy_above_hull_meV_per_atom": 10, "magnetic_order": "none"}, "notes_on_the_results": {"notes": ["By Löwdin's projections, Cu's d orbitals hold 9.81 electrons, and dxy + dx²−y² − (dxz + dyz)/2 − dz² is +0.01, with z along the axis of Vzz. These counts move charge from anions to cations, so they compare only between sites with like neighbours, and to about 0.03 electron. A positive imbalance makes Vzz more positive, but uneven p orbitals, which aren't counted, often outweigh it."]}, "run_times": {"this_property": ["r²SCAN+rVV10 single point with electric field gradients (24 atoms, 72 k-points): 30 s on 16 vCPUs (AMD EPYC).", "r²SCAN+rVV10 single point (24 atoms, 72 k-points): 35 s on 16 vCPUs (AMD EPYC).", "Together these used 17 vCPU-minutes."]}}